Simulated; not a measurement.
{"formula": "La2CuSbS6", "space_group": "P2_1/c", "property": "electric field gradients and quadrupole couplings", "method": {"name": "r²SCAN", "program": "dft", "known_error": "In our tests on 74 crystals, 83 quadrupole couplings of various elements lay typically 10% from the measured ones, and within 25% four times in five, though small ones can be far off."}, "notes": ["The gradients are for atoms at rest. Vzz is the tensor's principal value of largest size. A coupling is the size of eQVzz/h, for the isotope's tabulated quadrupole moment Q (Stone, IAEA, INDC(NDS)-0833, 2021). A site's number counts its element's sites in the structure's order.", "Spin–orbit coupling is left out, which can move the gradients at and beside Sb. In our tests it moved some heavy elements' by next to nothing, and Bi's in Bi₂Se₃ by over half.", "The remaining notes are on the crystal's structure and ground state.", "r²SCAN puts Cu's and Ag's filled d levels too high, so such a compound's gap is typically 0.6 to 1.1 eV too narrow, and can close."], "caution": "Some of these results are doubtful; see the notes after them.", "structure": {"cell": {"a": 6.542, "b": 7.243, "c": 11.32, "beta": 124.36}, "sites": [["La", "4e", 0.2125, 0.1018, 0.7492], ["Cu", "2a", 0, 0, 0], ["Sb", "2d", 0.5, 0, 0.5], ["S", "4e", 0.1289, 0.1841, 0.4486], ["S", "4e", 0.266, 0.6886, 0.4513], ["S", "4e", 0.3517, 0.0208, 0.241]], "relaxed_in": "r²SCAN", "starting_structure": "a calculated one from the Alexandria database"}, "values": {"sites": {"La": {"Vzz_1e21_V_per_m2": -5.75, "asymmetry": 0.47, "isotope": "139La", "quadrupole_coupling_size_MHz": 28.6, "highest_NQR_line_MHz": 6.0}, "Cu": {"Vzz_1e21_V_per_m2": 1.81, "asymmetry": 0.62, "Vzz_axis": "at 72° to its shortest bond (to S)", "isotope": "63Cu", "quadrupole_coupling_size_MHz": 9.64, "highest_NQR_line_MHz": 5.12}, "Sb": {"Vzz_1e21_V_per_m2": 6.46, "asymmetry": 0.2, "isotope": "121Sb", "quadrupole_coupling_size_MHz": 84.9, "highest_NQR_line_MHz": 25.3}, "S1": {"Vzz_1e21_V_per_m2": 12.3, "asymmetry": 0.07, "isotope": "33S", "quadrupole_coupling_size_MHz": 20.7, "highest_NQR_line_MHz": 10.4}, "S2": {"Vzz_1e21_V_per_m2": 12.0, "asymmetry": 0.18, "isotope": "33S", "quadrupole_coupling_size_MHz": 20.1, "highest_NQR_line_MHz": 10.1}, "S3": {"Vzz_1e21_V_per_m2": 13.3, "asymmetry": 0.32, "isotope": "33S", "quadrupole_coupling_size_MHz": 22.2, "highest_NQR_line_MHz": 11.3}}}, "ground_state": {"method": "r²SCAN", "program": "dft", "energy_above_hull_meV_per_atom": 74, "magnetic_order": "none"}, "notes_on_the_results": {"notes": ["By Löwdin's projections, Cu's d orbitals hold 9.70 electrons, and dxy + dx²−y² − (dxz + dyz)/2 − dz² is −0.02, with z along the axis of Vzz. These counts move charge from anions to cations, so they compare only between sites with like neighbours, and to about 0.03 electron. A positive imbalance makes Vzz more positive, but uneven p orbitals, which aren't counted, often outweigh it.", "At La, Sb, S1, S2 and S3, a coarser mesh of k-points may change the gradient by up to a quarter, or by 0.04 × 10²¹ V/m² where it is small."]}, "run_times": {"this_property": ["r²SCAN single point with electric field gradients, 2 runs (20 atoms): 22 s (200 k-points) and 42 s (420 k-points) on 16 vCPUs (AMD EPYC).", "r²SCAN single point (20 atoms, 200 k-points): 42 s on 16 vCPUs (Intel Xeon).", "Together these used 28 vCPU-minutes."]}}